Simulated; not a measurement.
{"formula": "PuSn2I6", "space_group": "C2/m", "property": "electric field gradients and quadrupole couplings", "method": {"name": "r²SCAN+rVV10", "program": "dft", "known_error": "In our tests on 74 crystals, none a known magnet or with a U, 83 quadrupole couplings lay typically 10% from the measured ones, but small ones can be far off, and in four salts with nearly degenerate d orbitals Fe's Mössbauer splittings were mostly 1.6 to 3 times too large."}, "notes": ["The gradients are for atoms at rest. Vzz is the tensor's principal value of largest size. A coupling is the size of eQVzz/h, for the isotope's tabulated quadrupole moment Q (Stone, IAEA, INDC(NDS)-0833, 2021). A site's number counts its element's sites in the structure's order.", "Spin–orbit coupling is left out, which can move the gradients at and beside Pu, Sn and I. In our tests it moved some heavy elements' by next to nothing, and Bi's in Bi₂Se₃ by over half.", "The gradients are those of the magnetic state, whose order, uneven filling of the orbitals or slight distortion can give a site a gradient or an asymmetry that the structure's symmetry forbids. Where it makes a site's atoms differ, the largest is given. An NQR line leaves out the hyperfine field of that order, which would split it.", "The remaining notes are on the crystal's structure and ground state.", "A partly filled 5f shell has several states in r²SCAN, and a calculation can end in one that is up to 0.1 eV per atom above the lowest, with another gap and another ranking of the magnetic orders. In our tests, r²SCAN's volumes for metals with moments on plutonium ran from 6% too small to 10% too large.", "The ground state's moments on plutonium are the spins alone, without the orbital moments that spin–orbit coupling brings. The real moments on plutonium, and their order, may be quite different, and in many such metals they vanish.", "DFT can miss strong correlation in the 5f bands of plutonium, so the real states at the Fermi level may be quite different.", "Without a U, r²SCAN+rVV10 can turn an insulating oxide or halide with moments into a metal.", "r²SCAN+rVV10 can give a metal moments that are too large, or that the real one lacks, and can choose the wrong order."], "caution": "Some of these results are doubtful; see the notes after them.", "values": {"sites": {"Pu": {"Vzz_1e21_V_per_m2": null}, "Sn": {"Vzz_1e21_V_per_m2": -1.53, "asymmetry": 0.55}, "I1": {"Vzz_1e21_V_per_m2": -12.9, "asymmetry": 0.01, "Vzz_axis": "along c (towards a neighbouring Pu)", "isotope": "127I", "quadrupole_coupling_size_MHz": 215, "highest_NQR_line_MHz": 64.4}, "I2": {"Vzz_1e21_V_per_m2": 1.26, "asymmetry": 0.55, "Vzz_axis": "at 39° to its shortest bond (to Sn)", "isotope": "127I", "quadrupole_coupling_size_MHz": 20.9, "highest_NQR_line_MHz": 5.97}, "I3": {"Vzz_1e21_V_per_m2": 12.6, "asymmetry": 0.01, "Vzz_axis": "towards a neighbouring Sn", "isotope": "127I", "quadrupole_coupling_size_MHz": 209, "highest_NQR_line_MHz": 62.7}}}, "structure": {"cell": {"a": 16.016, "b": 4.523, "c": 10.496, "beta": 101.78}, "sites": [["Pu", "2a", 0, 0, 0], ["Sn", "4i", 0.3321, 0, 0.6651], ["I", "4i", 0.0249, 0, 0.311], ["I", "4i", 0.3106, 0, 0.3572], ["I", "4i", 0.3564, 0, 0.9751]], "relaxed_in": "r²SCAN+rVV10", "starting_structure": "a calculated one from the Alexandria database"}, "ground_state": {"method": "r²SCAN+rVV10", "program": "dft", "energy_above_hull_meV_per_atom": 89, "magnetic_order": "ferromagnetic", "kind_of_order_is_decided_in_this_method": false}, "notes_on_the_results": {"notes": ["In 10²¹ V/m², Vzz comes out as +5.8 (asymmetry 0.56) at Pu. That isn't given as a value, since the f shell may be partly filled, and this calculation can't be relied on for which of its orbitals are filled.", "By Löwdin's projections, I1's p orbital along the axis of Vzz holds 1.80 electrons, and the two across it 1.70 each on average; I2's p orbital along the axis of Vzz holds 1.75 electrons, and the two across it 1.74 each on average; I3's p orbital along the axis of Vzz holds 1.67 electrons, and the two across it 1.76 each on average. These counts move charge from anions to cations, so they compare only between sites with like neighbours, and to about 0.03 electron. In our tests an imbalance of under 0.2 electron followed the gradient poorly.", "At Sn, a coarser mesh of k-points may change the gradient by up to a quarter, or by 0.04 × 10²¹ V/m² where it is small.", "The remaining notes are on the crystal's structure and ground state.", "The magnetic order is undecided, since the lowest states are too close to rank with confidence.", "Spin–orbit coupling takes the ground state's density of states at the Fermi level from 0.14 to 0.18 per eV per atom."]}, "run_times": {"this_property": ["r²SCAN+rVV10 single point with electric field gradients, with its SCF unconverged, 2 runs (9 atoms, spin-polarised): 4.6 min (540 k-points) and 8.2 min (1,152 k-points) on 16 vCPUs (AMD EPYC).", "r²SCAN+rVV10 single point with electric field gradients, 2 runs (9 atoms, spin-polarised): 5.4 min (540 k-points) and 21 min (1,152 k-points) on 32 vCPUs.", "r²SCAN+rVV10 single point (9 atoms, 360 k-points, spin-polarised): 20 min on 16 vCPUs (Intel Xeon).", "Together these used 23 vCPU-hours."]}}